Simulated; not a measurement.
{"formula": "CaPtSi", "space_group": "P2_13", "property": "surface energy and work function", "of": {"face": "(2 0 1)", "termination": "Pt, with Pt at 0.52 Å and Si at 0.72 Å beneath it as cut"}, "method": {"name": "r²SCAN on a slab", "program": "dft", "known_error": "In our r²SCAN tests, work functions were 0.2 eV too low on average and up to 0.7 (37 faces of 16 crystals), and five elements' mean surface energies within 21% of measurement; compounds' are untested."}, "notes": ["The surface stress is rough: in our test on one face of a metal, it went from 0.8 to 1.9 N/m with the mesh and the thickness.", "The slab is bare and stoichiometric. A learned potential (PET-OMat) chose its cut and starting positions, from which r²SCAN relaxed it. A reconstruction may have been missed, and no other thickness was tried.", "The values leave out spin–orbit coupling."], "caution": "The crystal's structure or ground state is in some doubt; see the notes after the results.", "values": {"surface_energy_J_per_m2": 1.23, "work_function_eV": 3.84, "tensile_surface_stress_averaged_over_directions_N_per_m": 0.3, "outer_atoms_move_out_from_slab_middle_A": {"Pt": -0.83}}, "structure": {"cell": {"a": 6.345}, "sites": [["Ca", "4a", 0.124, 0.124, 0.124], ["Pt", "4a", 0.8295, 0.8295, 0.8295], ["Si", "4a", 0.4172, 0.4172, 0.4172]], "relaxed_in": "r²SCAN", "starting_structure": "a calculated one from the Materials Project", "slab": {"atoms": 48, "thickness_A": 11.3, "surface_cell": {"a": 6.34, "b": 14.19, "gamma": 90.0}}}, "ground_state": {"method": "r²SCAN", "program": "dft", "energy_above_hull_meV_per_atom": 0, "magnetic_order": "none"}, "notes_on_the_results": {"notes": ["The cut breaks 8.9 Ca–Ca (3.89 Å), 8.9 Ca–Pt (3.17 to 3.24 Å), 8.9 Ca–Si (3.20 to 3.22 Å) and 4.4 Pt–Si (2.31 Å) bonds per nm², for the two new faces together.", "The remaining notes are on the crystal's structure and ground state.", "Only estimates put some other structures of this formula higher, so one may still be lower. They rest partly on a stored DFT result in the DFT code's r²SCAN+rVV10, shifted by a fit to the scale of the DFT code's r²SCAN, and partly on a structure that a learned potential relaxed, and DFT didn't."]}, "run_times": {"this_property": ["The learned potential PET-OMat, first guess at the structure, which DFT may not use (12 atoms): 10 s on 4 vCPUs (Intel Xeon).", "The learned potential PET-OMat, screening and relaxations of candidate slabs, 3 runs (at most 112 atoms): from 46 s (1 face) to 4.2 min (9 faces) on 16 vCPUs (Intel Xeon), summing to 6.3 min.", "r²SCAN relaxation in a fixed cell, 5 runs (cell with vacuum): from 47 s (24 atoms, 36 k-points, 5 steps) to 2.6 min (36 atoms, 30 k-points, 6 steps) on 16 vCPUs (AMD EPYC), summing to 8.5 min.", "r²SCAN single point, 8 runs: from 25 s (12 atoms, 891 k-points) to 2.4 min (36 atoms, 63 k-points, cell with vacuum) on 16 vCPUs (AMD EPYC), summing to 9.2 min.", "Together these used 6.4 vCPU-hours.", "These runs were for 5 cuts of its faces together."]}}